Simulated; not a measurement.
{"formula": "CsOsWO6", "space_group": "Imma", "property": "magnetic ordering temperature, exchange couplings and magnons", "method": {"name": "r²SCAN linear response, with a classical Monte Carlo", "program": "The DFT code and UppASD 6.0.2", "known_error": "On insulators it came within a fifth of the measured ordering temperature for 10 of 16 in our first test, but within a quarter for only 3 of 11 in a second, where it gave 0.5 to 5 times the measured one."}, "notes": ["The spins are turned slightly, with all the electrons free to relax, and the energy is mapped on E = −Σ J e·e over pairs of unit vectors, so a positive J favours parallel spins.", "The magnons are from linear spin-wave theory without anisotropy.", "The response is on a k-mesh of 125 points, with 192 empty bands and a smearing of 0.05 eV.", "Moments on 4d and 5d elements, here Os, often shrink when they're turned far, which this model leaves out. Of the insulators on which we first tested this response against measurement, only one had such spins.", "The Curie–Weiss temperature is much rougher than an ordering temperature, and can have the wrong sign where couplings compete.", "A coupling's neighbours are the number of such pairs that an atom of its first site has, on average.", "With the same couplings, quantum spins S would have mean-field and Curie–Weiss temperatures (S + 1)/S times as large as these classical ones.", "The values leave out spin–orbit coupling.", "The remaining notes are on the crystal's structure and ground state.", "With spin–orbit coupling a gap in r²SCAN is usually too narrow, so it needn't be nearer the real one than the gap without.", "The magnetic orders were compared without spin–orbit coupling, which is strong on Os, and can change which is lowest.", "r²SCAN can choose the wrong magnetic order, or give one to a crystal that really has none."], "caution": "The crystal's structure or ground state is in some doubt; see the notes after the results.", "values": {"neel_temperature_K": 117, "mean_field_temperature_K": 340, "curie_weiss_temperature_K": -317, "model_keeps_the_order": true, "magnon_bandwidth_meV": 71, "fastest_magnon_speed_km_per_s": 41, "slowest_magnon_speed_km_per_s": 9.8, "mean_spins_with_what_they_induce_μB": {"Os": 2.6}, "chief_couplings": [{"pair": "Os–Os", "distance_Å": 3.6, "neighbours": 2, "spins": "opposed", "J_meV": -39.0}, {"pair": "Os–Os", "distance_Å": 6.31, "neighbours": 4, "spins": "opposed", "J_meV": -0.7}, {"pair": "Os–Os", "distance_Å": 7.21, "neighbours": 2, "spins": "parallel", "J_meV": 1.4}, {"pair": "Os–Os", "distance_Å": 10.81, "neighbours": 2, "spins": "opposed", "J_meV": -2.5}]}, "structure": {"cell": {"a": 7.207, "b": 7.292, "c": 10.299}, "sites": [["Cs", "4e", 0, 0.25, 0.6208], ["Os", "4c", 0.25, 0.25, 0.25], ["W", "4a", 0, 0, 0], ["O", "4e", 0, 0.25, 0.3093], ["O", "4e", 0, 0.25, 0.938], ["O", "16j", 0.1875, 0.0639, 0.1211]], "relaxed_in": "r²SCAN", "starting_structure": "a calculated one from the Alexandria database"}, "ground_state": {"method": "r²SCAN", "program": "dft", "energy_above_hull_meV_per_atom": 0, "magnetic_order": "antiferromagnetic"}, "notes_on_the_results": {"notes": ["In this calculation it is an insulator.", "All of one atom's couplings add up to: Os +87.9 meV. In such a sum each counts as positive where it favours this order. The model fades them out between 7 and 14 Å, and each sum is of the faded ones, though the chief couplings are given whole. In the model, parallel spins lie 85 meV per spin above this order, with the structure held.", "In the model this order is stable against every small turn, so no spiral, canting or other order lies lower.", "The remaining notes are on the crystal's structure and ground state.", "Without a U, the gap in r²SCAN of a compound with moments on an open d shell can be several times too narrow."]}, "run_times": {"this_property": ["r²SCAN single point (18 atoms, 72 k-points, spin-polarised, light settings): 6 s on 16 vCPUs (Intel Xeon).", "r²SCAN single point with exchange couplings (18 atoms, 5×5×5 k-mesh, spin-polarised): 4.5 min on 16 vCPUs (Intel Xeon).", "UppASD, classical Heisenberg Monte Carlo temperature scan with the model's ground state and spin waves (2 spins and 82 couplings per cell, supercells of some thousands of spins): 20 s on 16 vCPUs (Intel Xeon).", "Together these used 79 vCPU-minutes."]}}